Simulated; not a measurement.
{"material": "amorphous SiO₂/largely crystalline HfO₂ with an oxide layer of 75% Nb and 25% Te", "family": "dipole layers between amorphous silica and largely crystalline hafnia", "design": {"dopant": "Te", "codopant": "Nb", "share": 75}, "added_cations_1e14_per_cm2": {"Nb": 5.44, "Te": 1.81}, "method": "Learned potentials made this structure. NEP89 quenched the two films, and PET-MAD relaxed them, and then, with every mass set to 25 u, melted the middle of the stack at 5000 K, held it at 3200 K for 4.5 ps, cooled it to 1400 K in 9 ps and then to 100 K, and relaxed it. r²SCAN at 500 eV (PAW, Γ point, dipole correction) then relaxed it for up to 12 steps, towards 0.12 eV/Å. Atoms tagged 0 stayed where the potentials put them, and those tagged 2 moved as one body. The undoped stacks' and crystalline oxides' values were calculated beforehand in the DFT code, with the same PAW files. A threshold shift is the vacuum step of a blank, which is the same stack with a layer of HfO₂, less this stack's.", "check_against_measurements": "This method missed its check: for six elements, differences between mean shifts were 0.32 V off, where 0.25 was allowed and predicting no change gives 0.44. That supports a large change's direction, and not its size. The other quantities are unchecked. No measured shift was compared for Nb. No measured shift was compared for Te.", "limits": "There is no silicon channel, gate metal or fixed charge, and the layer was put at the interface by hand. The potentials have no explicit long-range electrostatics. PET-MAD's energies favour large dipoles more than r²SCAN's do, so it probably exaggerates differences between layers. The slab's free faces can set its gap. The melt's height is fixed by an assumed volume for each oxide, which the added thickness mostly repeats.", "note": "This is one small glass. Its step scatters from glass to glass by 0.6 to 1.2 V, depending on the layer, so only the mean of many is a prediction. A state's shares are as the DFT code divides it among the atoms, and another division would give other shares.", "zero_of_the_shifts": "The blank only adds HfO₂ to HfO₂, which should shift nothing, yet its vacuum step lies 0.26 ± 0.05 V from that of the stack with no layer, for an unknown cause. So the zero of these shifts is unsure by about that much, and those from the blank were mostly more negative than the measured ones.", "threshold_shift_of_all_cells_V": {"mean": -0.487, "standard_error": 0.064, "cells": 126, "mean_from_the_stack_with_no_layer": -0.21}, "r2SCAN": {"vacuum_step_hafnia_less_silica_eV": -1.15, "slab_gap_eV": 3.298, "highest_filled_state_shares": {"O": 0.77, "Si": 0.0, "Hf": 0.04, "Nb": 0.01, "Te": 0.19}, "lowest_empty_state_shares": {"O": 0.32, "Si": 0.01, "Hf": 0.01, "Nb": 0.65, "Te": 0.01}, "threshold_shift_V": 0.603, "largest_force_left_eV_per_angstrom": 0.097, "dopants": {"Nb": {"effective_coordination_number": 4.45, "oxygen_bond_angstrom": 1.903, "share_of_its_oxygens_on_Si": 0.36, "share_of_its_oxygens_on_Hf": 0.36}, "Te": {"effective_coordination_number": 3.3, "oxygen_bond_angstrom": 1.943, "share_of_its_oxygens_on_Si": 0.0, "share_of_its_oxygens_on_Hf": 0.71}}, "Si_O_Si_bridges": 43, "oxygens_on_one_Si": 10, "O_O_bonds": 0}, "structure_from_the_learned_potentials": {"cell_angstrom": [10.5, 10.5, 30.0], "elements": "O O Si Si O O O O O Si O O O Si Si Si O O Si O Si O O Si O Si O Si O O O O O O O Si Si O Si O Si Si Si O O O Si Si O Si O O O O Si O O Si O O O O O O Si O O O O O Si O Hf O O O O Hf Hf Hf O O O O O Hf O Hf O Hf O O O O Hf Hf O O Hf O O O Hf Hf Hf O O O O Hf O O Hf O O Hf Hf O O O O O O O O Hf O Hf O O O O Hf O O O Hf Hf O Hf O O Hf O Nb Te O Nb O O O O O O O O O O O O Nb O Te Nb O O O O Nb O Nb", "tags": "010111000101001111101011001110110110000000100001010000011011101101010011221212221111212121112222121211121222112221121122122111121112122122211212111111111111111111111111111", "positions_angstrom": [[4.548, 9.423, 6.35], [9.963, 3.471, 9.391], [1.286, 8.733, 8.959], [0.61, 2.405, 9.865], [2.189, 1.606, 15.275], [3.823, 0.744, 10.571], [8.358, 1.677, 8.52], [8.595, 7.397, 7.814], [8.01, 4.345, 7.626], [4.544, 7.126, 10.171], [7.079, 8.586, 5.861], [0.015, 1.392, 10.958], [4.397, 6.359, 8.737], [4.321, 5.8, 7.241], [5.184, 10.309, 10.584], [2.274, 0.302, 14.239], [8.657, 8.331, 10.311], [9.243, 4.686, 12.271], [10.092, 5.735, 11.402], [0.946, 1.65, 8.502], [9.345, 7.268, 9.248], [2.76, 8.645, 8.272], [6.201, 0.88, 9.865], [4.906, 4.573, 11.636], [8.089, 6.135, 5.634], [7.242, 4.876, 6.281], [5.814, 10.178, 12.072], [3.585, 2.27, 9.97], [1.437, 0.364, 12.859], [6.336, 0.711, 5.378], [5.038, 8.716, 10.096], [3.106, 7.143, 10.938], [6.229, 2.314, 7.418], [9.32, 8.291, 15.656], [3.522, 4.953, 12.394], [0.662, 1.818, 6.892], [0.393, 9.435, 6.285], [3.767, 2.085, 8.352], [6.037, 2.273, 5.82], [2.039, 2.406, 6.316], [8.977, 3.139, 8.089], [6.831, 1.205, 8.418], [0.526, 10.488, 11.575], [0.237, 0.528, 5.986], [6.647, 10.227, 7.797], [4.456, 2.57, 5.679], [3.451, 2.866, 6.935], [9.009, 8.357, 11.934], [1.895, 8.942, 5.843], [2.476, 6.156, 12.088], [9.952, 2.892, 6.807], [6.951, 3.549, 5.309], [3.434, 4.455, 7.217], [9.718, 8.455, 5.691], [8.378, 7.651, 6.226], [4.628, 3.404, 10.523], [2.105, 2.849, 10.355], [3.227, 8.516, 6.698], [7.91, 8.04, 13.094], [1.177, 5.408, 11.447], [6.785, 2.042, 19.143], [3.613, 6.975, 6.37], [5.885, 3.942, 12.766], [5.45, 6.006, 11.002], [6.135, 9.835, 6.3], [9.238, 5.848, 10.018], [0.512, 7.299, 9.136], [10.12, 7.197, 12.114], [0.296, 9.447, 7.898], [5.799, 5.492, 6.675], [9.384, 4.431, 13.857], [1.221, 9.566, 10.386], [1.444, 0.109, 23.162], [5.278, 8.863, 22.682], [3.917, 3.596, 20.793], [0.075, 0.113, 24.634], [1.323, 7.086, 20.947], [9.28, 1.859, 24.262], [1.443, 7.109, 23.16], [9.28, 8.857, 24.264], [1.132, 3.593, 21.002], [6.082, 9.392, 18.723], [6.552, 4.86, 18.958], [3.643, 5.635, 19.3], [5.324, 7.112, 24.64], [5.547, 9.042, 16.79], [8.135, 0.109, 24.69], [5.314, 5.23, 20.508], [2.555, 1.859, 22.878], [10.335, 5.386, 20.618], [6.405, 3.595, 21.152], [7.066, 2.769, 16.413], [0.076, 7.112, 24.635], [8.135, 3.61, 24.689], [4.028, 8.858, 24.266], [6.692, 7.109, 23.167], [3.546, 8.456, 19.56], [0.028, 5.365, 22.677], [2.513, 10.463, 19.349], [7.803, 1.859, 22.878], [2.013, 9.33, 14.93], [7.646, 0.087, 16.968], [7.812, 0.178, 19.174], [1.443, 3.609, 23.161], [5.22, 8.99, 20.54], [8.135, 7.108, 24.691], [5.324, 0.111, 24.639], [7.804, 5.36, 22.877], [1.992, 5.561, 15.62], [5.204, 1.988, 20.529], [7.806, 8.858, 22.878], [5.324, 3.611, 24.641], [4.027, 5.359, 24.267], [9.706, 9.782, 12.2], [9.264, 7.025, 20.542], [4.028, 1.858, 24.267], [3.842, 1.738, 16.746], [5.994, 7.132, 20.944], [0.029, 8.864, 22.678], [5.277, 5.364, 22.683], [10.421, 3.765, 16.771], [0.075, 3.61, 24.633], [2.883, 3.61, 24.689], [3.824, 0.324, 13.713], [9.097, 3.773, 20.288], [10.428, 1.785, 20.482], [1.072, 5.277, 19.008], [6.693, 0.108, 23.167], [6.515, 0.128, 20.95], [9.032, 9.024, 18.699], [5.2, 0.353, 15.912], [2.883, 0.109, 24.689], [2.18, 7.035, 19.069], [0.028, 1.864, 22.676], [2.557, 8.86, 22.874], [1.529, 1.796, 19.219], [9.28, 5.359, 24.263], [6.692, 3.61, 23.167], [5.277, 1.864, 22.683], [2.543, 3.65, 19.311], [3.993, 0.253, 20.651], [2.882, 7.109, 24.688], [10.173, 8.816, 20.593], [2.555, 5.36, 22.876], [5.651, 10.417, 13.941], [7.943, 3.556, 18.657], [6.03, 8.778, 14.65], [7.84, 7.298, 14.93], [1.029, 8.926, 19.051], [9.086, 5.846, 14.654], [0.203, 0.025, 16.826], [1.142, 0.064, 21.044], [8.205, 3.414, 14.284], [1.338, 7.603, 17.046], [0.344, 3.778, 14.094], [4.019, 7.741, 16.182], [4.765, 3.131, 15.369], [2.342, 7.026, 13.461], [2.632, 3.388, 17.202], [4.158, 2.208, 18.724], [6.288, 3.88, 14.643], [3.304, 10.447, 17.54], [8.293, 1.456, 15.809], [1.333, 3.779, 15.781], [7.177, 1.029, 14.265], [6.99, 7.65, 16.58], [6.475, 5.659, 14.942], [9.138, 0.064, 20.756], [2.407, 7.462, 15.359], [9.216, 1.663, 18.813], [10.277, 8.912, 17.227]]}, "structure_after_r2SCAN": {"cell_angstrom": [10.5, 10.5, 30.0], "elements": "O O Si Si O O O O O Si O O O Si Si Si O O Si O Si O O Si O Si O Si O O O O O O O Si Si O Si O Si Si Si O O O Si Si O Si O O O O Si O O Si O O O O O O Si O O O O O Si O Hf O O O O Hf Hf Hf O O O O O Hf O Hf O Hf O O O O Hf Hf O O Hf O O O Hf Hf Hf O O O O Hf O O Hf O O Hf Hf O O O O O O O O Hf O Hf O O O O Hf O O O Hf Hf O Hf O O Hf O Nb Te O Nb O O O O O O O O O O O O Nb O Te Nb O O O O Nb O Nb", "tags": "010111000101001111101011001110110110000000100001010000011011101101010011221212221111212121112222121211121222112221121122122111121112122122211212111111111111111111111111111", "positions_angstrom": [[4.548, 9.423, 6.35], [9.96, 3.453, 9.396], [1.286, 8.733, 8.959], [0.581, 2.365, 9.878], [2.131, 1.411, 15.179], [3.805, 0.718, 10.548], [8.358, 1.677, 8.52], [8.595, 7.397, 7.814], [8.01, 4.345, 7.626], [4.528, 7.111, 10.165], [7.079, 8.586, 5.861], [-0.065, 1.331, 10.922], [4.397, 6.359, 8.737], [4.321, 5.8, 7.241], [5.164, 10.289, 10.543], [2.181, 0.093, 14.178], [8.629, 8.285, 10.288], [9.196, 4.554, 12.143], [10.042, 5.644, 11.327], [0.946, 1.65, 8.502], [9.348, 7.251, 9.23], [2.76, 8.645, 8.272], [6.183, 0.877, 9.854], [4.878, 4.54, 11.58], [8.089, 6.135, 5.634], [7.242, 4.876, 6.281], [5.794, 10.117, 12.02], [3.558, 2.244, 9.962], [1.351, 0.307, 12.82], [6.336, 0.711, 5.378], [5.01, 8.697, 10.061], [3.069, 7.101, 10.889], [6.229, 2.314, 7.418], [9.199, 8.122, 15.494], [3.474, 4.884, 12.31], [0.662, 1.818, 6.892], [0.393, 9.435, 6.285], [3.767, 2.085, 8.352], [6.037, 2.273, 5.82], [2.039, 2.406, 6.316], [8.977, 3.139, 8.089], [6.831, 1.205, 8.418], [0.442, 10.43, 11.549], [0.237, 0.528, 5.986], [6.647, 10.227, 7.797], [4.456, 2.57, 5.679], [3.451, 2.866, 6.935], [8.955, 8.261, 11.909], [1.895, 8.942, 5.843], [2.421, 6.073, 11.988], [9.952, 2.892, 6.807], [6.951, 3.549, 5.309], [3.434, 4.455, 7.217], [9.718, 8.455, 5.691], [8.378, 7.651, 6.226], [4.607, 3.393, 10.454], [2.076, 2.78, 10.392], [3.227, 8.516, 6.698], [7.812, 7.912, 13.006], [1.13, 5.331, 11.341], [6.671, 1.854, 18.972], [3.613, 6.975, 6.37], [5.847, 3.869, 12.686], [5.427, 5.994, 11.006], [6.135, 9.835, 6.3], [9.211, 5.81, 9.94], [0.512, 7.299, 9.136], [10.056, 7.088, 12.08], [0.296, 9.447, 7.898], [5.799, 5.492, 6.675], [9.297, 4.27, 13.728], [1.201, 9.545, 10.381], [1.274, -0.095, 22.982], [5.109, 8.659, 22.503], [3.768, 3.395, 20.636], [-0.095, -0.092, 24.455], [1.163, 6.894, 20.765], [9.111, 1.654, 24.083], [1.273, 6.905, 22.981], [9.111, 8.653, 24.085], [0.972, 3.394, 20.824], [5.971, 9.2, 18.574], [6.394, 4.641, 18.771], [3.496, 5.436, 19.131], [5.154, 6.908, 24.461], [5.409, 8.808, 16.672], [7.966, -0.096, 24.511], [5.164, 5.032, 20.325], [2.386, 1.655, 22.699], [10.176, 5.193, 20.444], [6.253, 3.398, 20.97], [6.993, 2.551, 16.268], [-0.094, 6.908, 24.456], [7.965, 3.405, 24.51], [3.858, 8.653, 24.086], [6.522, 6.905, 22.987], [3.408, 8.246, 19.39], [-0.142, 5.16, 22.498], [2.372, 10.246, 19.182], [7.634, 1.655, 22.699], [1.824, 9.142, 14.858], [7.612, -0.107, 16.818], [7.694, -0.016, 19.017], [1.273, 3.405, 22.982], [5.073, 8.791, 20.368], [7.965, 6.904, 24.512], [5.154, -0.093, 24.46], [7.634, 5.156, 22.698], [1.885, 5.38, 15.49], [5.072, 1.787, 20.357], [7.636, 8.654, 22.699], [5.154, 3.407, 24.461], [3.858, 5.154, 24.087], [9.654, 9.683, 12.19], [9.102, 6.825, 20.385], [3.859, 1.654, 24.088], [3.759, 1.563, 16.608], [5.838, 6.926, 20.77], [-0.141, 8.659, 22.499], [5.108, 5.16, 22.504], [10.3, 3.585, 16.624], [-0.095, 3.406, 24.454], [2.713, 3.406, 24.51], [3.728, -0.014, 13.662], [8.916, 3.598, 20.126], [10.302, 1.586, 20.305], [0.925, 5.083, 18.842], [6.523, -0.096, 22.988], [6.37, -0.068, 20.78], [8.907, 8.817, 18.549], [5.145, 0.151, 15.821], [2.714, -0.096, 24.51], [2.03, 6.831, 18.89], [-0.142, 1.66, 22.497], [2.387, 8.655, 22.695], [1.408, 1.595, 19.056], [9.11, 5.155, 24.084], [6.522, 3.405, 22.987], [5.107, 1.66, 22.503], [2.406, 3.465, 19.155], [3.853, 0.05, 20.469], [2.713, 6.904, 24.509], [10.029, 8.607, 20.418], [2.386, 5.155, 22.697], [5.58, 10.202, 13.886], [7.804, 3.371, 18.493], [5.928, 8.528, 14.543], [7.712, 7.114, 14.826], [0.892, 8.73, 18.877], [8.977, 5.67, 14.533], [0.074, -0.135, 16.702], [0.998, -0.142, 20.864], [8.123, 3.236, 14.138], [1.162, 7.392, 16.908], [0.255, 3.605, 13.959], [3.871, 7.538, 16.121], [4.688, 2.902, 15.21], [2.249, 6.916, 13.363], [2.526, 3.21, 17.059], [4.052, 2.036, 18.569], [6.225, 3.7, 14.552], [3.206, 10.264, 17.39], [8.239, 1.258, 15.668], [1.221, 3.587, 15.652], [7.139, 0.795, 14.162], [6.9, 7.468, 16.496], [6.37, 5.469, 14.912], [8.997, -0.137, 20.594], [2.268, 7.273, 15.257], [9.093, 1.482, 18.654], [10.135, 8.746, 17.064]]}, "run_times": ["melt and quench of 2 cells with the learned potential PET-MAD, 64 runs (171 atoms): 3,088 to 7,959 s each on 4 vCPUs (AMD EPYC, Intel Xeon).", "r²SCAN relaxation, 128 runs (171 atoms): 127 to 1,144 s each on 16 vCPUs (AMD EPYC, Intel Xeon).", "HSE06 single point, 4 runs (171 atoms): 452 to 833 s each on 16 vCPUs (AMD EPYC, Intel Xeon)."]}